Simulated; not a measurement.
{"formula": "K3BiCd2O6", "space_group": "C2/m", "property": "spin–orbit splittings at the band edges", "method": {"name": "r²SCAN with spin–orbit coupling", "program": "dft", "known_error": "In our tests on 11 semiconductors with no atom heavier than tellurium, r²SCAN's split-off energies were typically 5% under the measured ones (in Carrier and Wei, arXiv:cond-mat/0403409), while its gaps are usually too narrow, and its spin splittings have had only one test against measurement (Sakano et al., arXiv:1205.3005)."}, "notes": ["The bands, and so the gap, were made self-consistent with spin–orbit coupling, with no atom moved.", "The crystal has an inversion, which with time reversal keeps every level twofold, so no band's spins are split.", "Coordinates of k are in the reciprocal axes of the conventional cell.", "The remaining notes are on the crystal's structure and ground state.", "The gap of an oxide of Zn, Cd, In or tetravalent Sn in r²SCAN is often half the real one."], "values": {"r²SCAN_gap_without_the_coupling_eV": 1.6, "r²SCAN_gap_with_the_coupling_eV": 1.62, "valence_top_at": "near k = (0.64, 0, 0.04)", "conduction_bottom_at": "Γ", "valence_spin_splitting_meV": 0, "valence_spin_splitting_coefficient_α_eV_Å": 0, "conduction_spin_splitting_meV": 0, "conduction_spin_splitting_coefficient_α_eV_Å": 0}, "structure": {"cell": {"a": 5.889, "b": 10.199, "c": 6.398, "beta": 107.76}, "sites": [["K", "2a", 0, 0, 0], ["K", "4g", 0, 0.3244, 0], ["Bi", "2d", 0, 0.5, 0.5], ["Cd", "4h", 0, 0.166, 0.5], ["O", "4i", 0.2609, 0, 0.6949], ["O", "8j", 0.2172, 0.3472, 0.6915]], "relaxed_in": "r²SCAN", "starting_structure": "a calculated one from the Alexandria database"}, "ground_state": {"method": "r²SCAN", "program": "dft", "energy_above_hull_meV_per_atom": 0, "magnetic_order": "none"}, "notes_on_the_results": {"notes": ["Without the coupling, neither edge is a threefold level that lies clear of the other bands, so no split-off energy is given."]}, "run_times": {"this_property": ["r²SCAN+SOC single point with band energies (12 atoms, 60 k-points, with a search for the band edges over many further k-points): 20 s on 16 vCPUs (Intel Xeon)."]}}